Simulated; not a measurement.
{"property": "the formation energy and dipole of a step, from a vicinal face", "crystal": "bcc Mo", "terrace": "(110)", "step": "the step along [1-10]", "vicinal_face": "(3 3 -2)", "PBEsol_sizes_ang": {"terraces' width": 4.69, "step's period": 4.42, "step's height": 2.21}, "series": ["The step along [1-10] on Mo(110), by the terraces' width", "The step along [1-10] between (110) terraces, on the (3 3 -2) faces of bcc crystals, by the crystal"], "method": "Plane-wave PAW DFT in VASP 6.6.1, in r²SCAN+rVV10, PBEsol, RPBE and LDA, with the dataset Mo_pv (made for PBE), a cutoff of 400 eV and 0.3 eV of first-order Methfessel–Paxton smearing, from which the energies are extrapolated to none. In rVV10, b is 11.95. PBEsol relaxed the atoms, keeping their symmetry, until no force passed 0.004 eV/Å, with rough real-space projectors and 36 k-points in the whole zone. Each method's energy is a single point on that structure, stretched to the method's own bulk lattice, on 176 k-points in PBEsol and as dense a mesh in the others. Each slab's energy includes a small correction for the truncation of its Ewald sum. The runs have no spin. There is no spin–orbit, zero-point or thermal term. No reconstruction was tried, though some real faces and edges have one.", "definitions": "A vicinal face is a regular staircase of terraces and steps, each one layer high. The step's energy is the face's energy less that of its terraces, for each period or length of step, so it includes the steps' interaction at this spacing. The terraces' part is read from a straight line through the energies of relaxed flat slabs of 4 to 12 layers, whose single points have 1525 k-points, at as many Mo atoms for the area projected on the terrace. That fit, and the mean that gives the terrace's work function, weight the thicker slabs more. The dipole is the fall in the work function from the flat terrace's, times the face's area for each period of step and the vacuum's permittivity, and is positive with its positive end outward. Each slab was cut from the bulk crystal with a centre of inversion, so that its two faces are alike, and no atom is held. Lengths are in Å, and atoms are listed from the outermost in. Neighbours are those within 3.25 Å as cut. An atom's move and the mean change in its distances to them are from the slab as cut. Its d centre is the mean energy of its filled d states, relative to the Fermi level.", "known_errors": "This method missed our check against 13 measured step energies, some of which are free energies at high temperature. r²SCAN+rVV10's median error was 17% (PBEsol 11%, LDA 14%, RPBE 41%), within our mark of 20%, but only 61% of clearly different pairs came in the right order, where we asked for 80%. Its eight values on Cu, Ag, Pt and Pb were all within 20%, and two on TiN(100) within 31%. On Nb(110) it was five times the measured value, whose surface probably held oxygen. Its dipoles were 28% under the measured one on Cu(111), and 76% under on Pt(111). In PBEsol tests, steps' energies on Cu(111), Cu(100), Ru(0001), Mo(110) and Ir(111) stayed within ±1.5% in slabs 16 to 24 Å thick. Al's were up to 17% higher at 18 Å than at 24 Å with a denser k-mesh and wider smearing, and their dipoles were up to 3.5 times as large, or of the other sign. From 24 to 36 Å, four of Al's then stayed within ±3%, though their dipoles still moved by 10 to 28%. One on Ir(110) varied by ±9% from 18 to 30 Å, one on Pb(100) by ±10% from 18 to 24 Å, and one on Pb(111) by ±13% from 18 to 36 Å. On wide terraces of Cu and Ag, a k-mesh 1.7 times as dense each way moved them by 1 to 3%. Relaxing in each method moved those on Cu, Ru, Mo and TiN(100) by at most 0.5%. None of 13 steps found a lower structure when shaken in a cell twice as long.", "step_energy_meV_per_period": {"r²SCAN+rVV10": 799, "PBEsol": 769, "RPBE": 641, "LDA": 780}, "step_energy_meV_per_ang": {"r²SCAN+rVV10": 179.3, "PBEsol": 173.8, "RPBE": 142.8, "LDA": 177.2}, "agreement": "The methods agree on its sign, and their range is 21% of their mean.", "changes_in_PBEsol's_energy_per_period_in_numerical_checks": {"a slab about 13 Å thick in place of 18": "+8 meV (1%)", "a k-mesh about 1.25 times as coarse each way": "-2 meV (0%)", "the two flat slabs of the nearest thicknesses in place of the line through all": "-1 meV (0%)"}, "trial_with_spin": "In r²SCAN+rVV10, on the relaxation's k-mesh and begun with 1 μB on each transition-metal atom, the thinner slab kept no moment over 0.05 μB.", "vicinal_face's_surface_energy_J_per_m2": {"r²SCAN+rVV10": 3.587, "PBEsol": 3.373, "RPBE": 2.826, "LDA": 3.471}, "vicinal_face's_work_function_eV": {"r²SCAN+rVV10": 4.08, "PBEsol": 4.06, "RPBE": 3.81, "LDA": 4.26}, "step_dipole_debye_per_period": {"r²SCAN+rVV10": 0.375, "PBEsol": 0.364, "RPBE": 0.357, "LDA": 0.356}, "change_in_PBEsol's_dipole_on_the_thinner_slab": "+0.029 debye (8%)", "in_PBEsol": {"missing_neighbours_per_period_beyond_the_terraces'": 4.0, "estimate_from_the_terrace's_energy_and_square_roots_of_neighbour_counts_meV_per_period": 1544, "fall_in_the_step's_energy_by_relaxation_meV_per_period": 401, "slab": {"face": "(3 3 -2)", "atoms": {"Mo": 24}, "thickness_in_the_terrace's_layers": 8.0, "cell_ang": [[4.424, 0.0, 0.0], [0.0, 5.187, 0.0], [0.0, 0.0, 27.3]], "upper_face's_atoms_that_lack_neighbours": ["Mo at 3.32 0.64 21.07; 7 neighbours; moved by +0.00 -0.07 -0.25; bonds -4.6%; d centre -2.14 eV", "Mo at 1.11 4.50 20.51; 9 neighbours; moved by +0.00 +0.02 -0.14; bonds -2.6%; d centre -2.42 eV", "Mo at 3.32 3.02 19.95; 11 neighbours; moved by +0.00 -0.04 -0.03; bonds -1.3%; d centre -2.62 eV", "Mo at 1.11 1.69 19.40; 13 neighbours; moved by +0.00 +0.04 +0.08; bonds -0.9%; d centre -2.70 eV"]}}, "terrace's_surface_energy_J_per_m2": {"r²SCAN+rVV10": 3.357, "PBEsol": 3.135, "RPBE": 2.643, "LDA": 3.23}, "terrace's_work_function_eV": {"r²SCAN+rVV10": 4.69, "PBEsol": 4.66, "RPBE": 4.38, "LDA": 4.85}, "bulk_lattices_ang": {"r²SCAN+rVV10": {"a": 3.149}, "PBEsol": {"a": 3.128}, "RPBE": {"a": 3.174}, "LDA": {"a": 3.113}}, "run_times": ["r²SCAN+rVV10 fit of a bulk lattice, in VASP (1 atoms): 108 s on 16 vCPUs (AMD EPYC).", "PBEsol fit of a bulk lattice, in VASP (1 atoms): 34 s on 16 vCPUs (AMD EPYC).", "RPBE fit of a bulk lattice, in VASP (1 atoms): 27 s on 16 vCPUs (Intel Xeon).", "LDA fit of a bulk lattice, in VASP (1 atoms): 26 s on 16 vCPUs (Intel Xeon).", "PBEsol relaxation of a slab, in VASP, 11 runs (4 to 24 atoms): 90 to 2,325 s each on 16 vCPUs (AMD EPYC).", "r²SCAN+rVV10 single point of a slab, in VASP, 11 runs (4 to 24 atoms): 275 to 2,699 s each on 16 vCPUs (AMD EPYC).", "PBEsol single point of a slab, in VASP, 12 runs (4 to 24 atoms): 87 to 1,068 s each on 16 vCPUs (AMD EPYC, Intel Xeon).", "RPBE single point of a slab, in VASP, 10 runs (4 to 24 atoms): 123 to 1,213 s each on 16 vCPUs (AMD EPYC, Intel Xeon).", "LDA single point of a slab, in VASP, 10 runs (4 to 24 atoms): 108 to 1,365 s each on 16 vCPUs (AMD EPYC, Intel Xeon)."]}